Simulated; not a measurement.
{"material": "amorphous Ca₀.₇Zr₀.₃O₁.₃ on 4H-SiC", "family": "amorphous insulators on GaN and silicon carbide", "design": {"channel": "4H-SiC", "host": "Ca", "guest": "Zr", "share": 0.3, "nitrogen": 0}, "what": "one cell of amorphous Ca₀.₇Zr₀.₃O₁.₃", "formula": "Ca33Zr14O61", "method": "Quenched from the melt with the learned potential PET-MAD, which also gave the vibrations, and relaxed with its cell in r²SCAN (our DFT code). The gap with vibrations is from one snapshot, so its difference from the gap at rest is noisy. A gap is at Γ. It passes over one filled level for every 20 anions, and up to as many empty ones that are spread over fewer than ten atoms. The optical permittivity is from r²SCAN in VASP.", "check_against_measurements": {"summary": "Barriers for holes were compared with 18 photoemission values from three groups, mostly of simple oxides on GaN. A change of insulator within one group's values was 0.63 eV off, against 1.03 eV for predicting no change, but among the metal oxides alone it was hardly better than predicting no change. Barriers for electrons failed the same check (1.6 eV off, no better than no change), and oxynitrides, the interface's own dipole and the other properties are unchecked.", "properties": {"barrier for holes": {"bar": "missed, with an error in a change of 0.63 eV, where 0.5 was allowed and predicting no change gives 1.03", "least_change_taken_as_resolved": "0.65 eV"}}, "failed": {"barrier for electrons": "an error in a change of 1.63 eV, against a bar of 0.50 and 1.60 for predicting no change"}}, "known_limit": "Against 12 measured cases on GaN and SiC, ten of this method's conduction edges were within about 0.8 eV, as often high as low. MgO's was about 3 eV too low, and that of an oxide of Al and Ti 1.5 eV too high. So a change in the barrier for electrons between insulators was no better than predicting none.", "caveats": ["By our own rule, a cell is partly crystallised if its cations' strongest Bragg peak is over half a perfect crystal's. Glassy ones have 0.15 to 0.4 of it, and some lie between.", "The hybrid's gaps of these glasses can miss those of real films by about 2 eV either way. Silica's is 9.9 eV against a measured 8.9 (Afanas'ev and Stesmans, 2000), and MgO's barriers on GaN are 2.3 eV for holes and 0.1 for electrons, against a measured 1.2 and 2.8 (Supardan and colleagues, 2019)."], "quench_ps": 13.8, "partly_crystallised": false, "density_g_cm3": 3.635, "optical_permittivity_zz": 3.526, "gap_ev": {"r2scan": 3.504, "hse06": 4.513, "dielectric_dependent_pbe0": 5.542, "dielectric_dependent_pbe0_with_vibrations": 5.456}, "cations": {"Ca": {"anions_around": 5.636, "median_bond_angstrom": 2.356}, "Zr": {"anions_around": 5.714, "median_bond_angstrom": 2.1}}, "largest_force_left_ev_angstrom": 0.052, "structure_from_learned_potential": {"lattice_angstrom": [[11.828, 0.0, 0.0], [0.0, 11.828, 0.0], [0.0, 0.0, 11.828]], "sites_fractional": [["Ca", 0.2781, 0.8615, 0.6254], ["O", 0.9331, 0.4537, 0.9346], ["O", 0.4126, 0.351, 0.0947], ["Ca", 0.7446, 0.8085, 0.9696], ["Zr", 0.1158, 0.852, 0.3924], ["O", 0.1373, 0.2444, 0.4789], ["O", 0.7307, 0.1936, 0.2418], ["Zr", 0.3936, 0.1912, 0.1739], ["O", 0.6439, 0.9842, 0.2392], ["O", 0.1031, 0.4078, 0.1], ["O", 0.2784, 0.8975, 0.354], ["O", 0.5102, 0.2449, 0.3065], ["O", 0.3271, 0.5811, 0.087], ["O", 0.6121, 0.4697, 0.5766], ["Ca", 0.4672, 0.8733, 0.3448], ["Ca", 0.9978, 0.8276, 0.154], ["Zr", 0.5572, 0.3692, 0.4521], ["O", 0.4721, 0.6854, 0.9093], ["Ca", 0.4172, 0.4897, 0.2398], ["Ca", 0.2909, 0.3561, 0.4571], ["O", 0.4684, 0.9569, 0.8872], ["Ca", 0.9403, 0.0449, 0.3463], ["Ca", 0.9226, 0.3051, 0.8075], ["Zr", 0.7417, 0.0684, 0.1301], ["Zr", 0.6274, 0.1111, 0.3704], ["Zr", 0.0694, 0.8773, 0.8661], ["O", 0.5762, 0.5234, 0.0846], ["Ca", 0.2463, 0.0853, 0.4208], ["O", 0.6817, 0.7608, 0.1405], ["O", 0.9357, 0.8174, 0.9732], ["O", 0.0283, 0.7085, 0.8055], ["O", 0.0825, 0.9919, 0.4806], ["Ca", 0.7506, 0.8274, 0.3202], ["Ca", 0.7176, 0.4816, 0.9417], ["O", 0.7668, 0.2024, 0.8023], ["Ca", 0.1232, 0.3255, 0.2829], ["O", 0.2788, 0.2273, 0.2916], ["O", 0.4417, 0.6774, 0.3035], ["O", 0.9265, 0.4207, 0.4558], ["Ca", 0.962, 0.6372, 0.3941], ["Ca", 0.2737, 0.6237, 0.4052], ["O", 0.4105, 0.0271, 0.2257], ["Ca", 0.8647, 0.0583, 0.869], ["Ca", 0.0715, 0.0697, 0.6533], ["Ca", 0.5182, 0.9663, 0.0717], ["Zr", 0.2635, 0.9444, 0.1687], ["O", 0.9486, 0.8322, 0.3461], ["Ca", 0.2859, 0.7371, 0.9599], ["O", 0.7785, 0.6298, 0.37], ["O", 0.6767, 0.8269, 0.7701], ["Ca", 0.5732, 0.6267, 0.4276], ["Ca", 0.6283, 0.9137, 0.5813], ["Ca", 0.5915, 0.1444, 0.867], ["O", 0.1373, 0.6082, 0.9751], ["Ca", 0.0899, 0.6115, 0.6507], ["O", 0.1083, 0.9843, 0.2441], ["O", 0.2705, 0.0959, 0.0714], ["O", 0.7592, 0.031, 0.4519], ["O", 0.9684, 0.6218, 0.1276], ["O", 0.7994, 0.6419, 0.8914], ["O", 0.9186, 0.648, 0.5843], ["O", 0.9632, 0.2546, 0.2272], ["O", 0.6876, 0.2514, 0.4652], ["O", 0.23, 0.8553, 0.8077], ["O", 0.4574, 0.828, 0.6512], ["O", 0.3318, 0.4579, 0.8462], ["O", 0.8912, 0.0028, 0.1569], ["O", 0.7119, 0.0033, 0.9748], ["O", 0.151, 0.8833, 0.0364], ["O", 0.4174, 0.1896, 0.7822], ["Ca", 0.7393, 0.5819, 0.1942], ["O", 0.952, 0.9322, 0.7449], ["Zr", 0.4427, 0.1216, 0.6282], ["Zr", 0.9605, 0.6328, 0.9511], ["Zr", 0.1573, 0.574, 0.149], ["O", 0.5609, 0.3989, 0.8837], ["O", 0.4235, 0.481, 0.4306], ["Zr", 0.5138, 0.8168, 0.8057], ["Zr", 0.9411, 0.3473, 0.0811], ["O", 0.1388, 0.7076, 0.2671], ["O", 0.4996, 0.0416, 0.4664], ["O", 0.3764, 0.8386, 0.1009], ["O", 0.7891, 0.407, 0.1233], ["O", 0.0572, 0.4206, 0.7241], ["O", 0.5571, 0.1551, 0.0749], ["O", 0.2251, 0.4861, 0.2809], ["Ca", 0.812, 0.3371, 0.3284], ["Ca", 0.295, 0.0518, 0.8709], ["O", 0.1658, 0.7442, 0.5176], ["O", 0.9536, 0.2197, 0.6372], ["Zr", 0.4391, 0.4769, 0.9757], ["O", 0.2838, 0.0508, 0.6228], ["Ca", 0.0656, 0.0878, 0.0697], ["O", 0.6131, 0.8047, 0.4387], ["Ca", 0.6119, 0.3292, 0.1529], ["Ca", 0.4604, 0.3813, 0.7263], ["Ca", 0.7652, 0.1622, 0.6151], ["Ca", 0.1539, 0.4369, 0.894], ["O", 0.1618, 0.4819, 0.5204], ["O", 0.9386, 0.2105, 0.9839], ["O", 0.5978, 0.0777, 0.6776], ["O", 0.092, 0.0528, 0.8711], ["Ca", 0.7888, 0.5282, 0.5361], ["Zr", 0.043, 0.3569, 0.5624], ["O", 0.4367, 0.277, 0.5574], ["Ca", 0.8591, 0.7609, 0.7225], ["Ca", 0.5009, 0.6979, 0.1204], ["O", 0.6349, 0.4474, 0.3202]]}, "structure_after_r2scan": {"lattice_angstrom": [[11.874, -0.267, 0.237], [-0.267, 11.717, -0.055], [0.237, -0.055, 11.751]], "sites_fractional": [["Ca", 0.2712, 0.8634, 0.62], ["O", 0.9567, 0.4479, 0.9233], ["O", 0.3945, 0.3463, 0.1042], ["Ca", 0.7394, 0.7876, 0.9556], ["Zr", 0.1137, 0.8261, 0.3935], ["O", 0.0918, 0.1884, 0.4851], ["O", 0.7452, 0.2167, 0.234], ["Zr", 0.3825, 0.1824, 0.1828], ["O", 0.6604, 0.0028, 0.2221], ["O", 0.1217, 0.4134, 0.0859], ["O", 0.29, 0.8496, 0.4245], ["O", 0.509, 0.2274, 0.3049], ["O", 0.3407, 0.5904, 0.0647], ["O", 0.5788, 0.4642, 0.5713], ["Ca", 0.4683, 0.8706, 0.3598], ["Ca", 0.9903, 0.8184, 0.1511], ["Zr", 0.524, 0.3572, 0.4415], ["O", 0.5311, 0.7633, 0.9057], ["Ca", 0.4104, 0.4925, 0.2391], ["Ca", 0.2615, 0.3206, 0.4908], ["O", 0.4808, 0.0034, 0.8974], ["Ca", 0.9664, 0.0406, 0.3883], ["Ca", 0.9457, 0.263, 0.8454], ["Zr", 0.793, 0.0928, 0.1205], ["Zr", 0.6401, 0.1187, 0.3572], ["Zr", 0.07, 0.8845, 0.8699], ["O", 0.563, 0.5275, 0.0765], ["Ca", 0.2507, 0.0604, 0.4125], ["O", 0.6959, 0.7563, 0.1403], ["O", 0.9356, 0.8004, 0.9696], ["O", 0.0395, 0.7075, 0.7865], ["O", 0.0816, 0.9437, 0.5098], ["Ca", 0.7595, 0.8559, 0.2994], ["Ca", 0.7369, 0.4441, 0.9058], ["O", 0.7605, 0.261, 0.8243], ["Ca", 0.1324, 0.3613, 0.2872], ["O", 0.2718, 0.2352, 0.3105], ["O", 0.4551, 0.6773, 0.3003], ["O", 0.859, 0.362, 0.5372], ["Ca", 0.9567, 0.5983, 0.3979], ["Ca", 0.2912, 0.6323, 0.4045], ["O", 0.3835, 0.0121, 0.2444], ["Ca", 0.808, 0.0344, 0.7959], ["Ca", 0.0804, 0.0634, 0.6608], ["Ca", 0.5338, 0.9784, 0.0763], ["Zr", 0.2531, 0.9226, 0.1554], ["O", 0.9502, 0.7966, 0.342], ["Ca", 0.3219, 0.7292, 0.9195], ["O", 0.7723, 0.5644, 0.3866], ["O", 0.7151, 0.8661, 0.7491], ["Ca", 0.5852, 0.6194, 0.4232], ["Ca", 0.6598, 0.932, 0.5585], ["Ca", 0.5772, 0.1824, 0.8798], ["O", 0.151, 0.622, 0.9511], ["Ca", 0.075, 0.5765, 0.6369], ["O", 0.1334, 0.9774, 0.2818], ["O", 0.2692, 0.0934, 0.0767], ["O", 0.7732, 0.038, 0.4334], ["O", 0.9828, 0.6042, 0.1113], ["O", 0.8102, 0.6262, 0.8648], ["O", 0.9113, 0.6214, 0.5873], ["O", 0.9551, 0.4049, 0.2681], ["O", 0.6629, 0.2578, 0.4652], ["O", 0.2324, 0.8685, 0.8131], ["O", 0.4568, 0.8945, 0.6596], ["O", 0.3446, 0.4782, 0.8406], ["O", 0.9105, 0.005, 0.1846], ["O", 0.7325, 0.0135, 0.9793], ["O", 0.1267, 0.9111, 0.0381], ["O", 0.4172, 0.1899, 0.7732], ["Ca", 0.7216, 0.5769, 0.1918], ["O", 0.9612, 0.9299, 0.7534], ["Zr", 0.4487, 0.0993, 0.6287], ["Zr", 0.9691, 0.6297, 0.9301], ["Zr", 0.1685, 0.5937, 0.1255], ["O", 0.5545, 0.3829, 0.8799], ["O", 0.3856, 0.4607, 0.4345], ["Zr", 0.5492, 0.892, 0.7963], ["Zr", 0.9432, 0.3951, 0.0986], ["O", 0.1674, 0.7554, 0.2132], ["O", 0.524, 0.0373, 0.4687], ["O", 0.3753, 0.8418, 0.0758], ["O", 0.7777, 0.4251, 0.0931], ["O", 0.0773, 0.3711, 0.721], ["O", 0.5291, 0.1659, 0.0761], ["O", 0.2204, 0.5261, 0.2683], ["Ca", 0.7888, 0.3695, 0.3543], ["Ca", 0.2994, 0.0592, 0.8786], ["O", 0.1303, 0.6865, 0.4893], ["O", 0.9267, 0.1719, 0.6717], ["Zr", 0.4387, 0.4587, 0.9816], ["O", 0.2842, 0.0521, 0.6131], ["Ca", 0.0764, 0.0964, 0.0657], ["O", 0.63, 0.8022, 0.4312], ["Ca", 0.61, 0.3272, 0.1495], ["Ca", 0.4561, 0.3799, 0.7181], ["Ca", 0.7482, 0.2206, 0.6293], ["Ca", 0.1632, 0.4382, 0.8882], ["O", 0.1072, 0.4319, 0.488], ["O", 0.9263, 0.2194, 0.051], ["O", 0.6175, 0.0752, 0.6985], ["O", 0.0983, 0.0718, 0.872], ["Ca", 0.7631, 0.5154, 0.5789], ["Zr", 0.0097, 0.3109, 0.5746], ["O", 0.4238, 0.2553, 0.5544], ["Ca", 0.8763, 0.759, 0.7085], ["Ca", 0.5038, 0.7069, 0.1101], ["O", 0.5937, 0.4481, 0.3048]]}, "run_times": ["r²SCAN and HSE06 on the channel's crystal in our DFT code (8 atoms): 8 s on 16 vCPUs (Intel Xeon).", "melt, quench and vibrations of the glass with PET-MAD, 6 runs (108 atoms): 2,008 to 2,227 s each on 4 vCPUs (AMD EPYC).", "r²SCAN relaxation of the glass in our DFT code, 6 runs (108 atoms): 171 to 905 s each on 16 vCPUs (Intel Xeon).", "levels of the glass in our DFT code, once with HSE06 and twice with dielectric-dependent PBE0, 6 runs (108 atoms): 386 to 726 s each on 16 vCPUs (Intel Xeon).", "melt and quench of the insulator on the channel with PET-MAD, 10 runs (279 atoms): 789 to 1,570 s each on 16 vCPUs (AMD EPYC, Intel Xeon).", "r²SCAN relaxation of the stack in our DFT code, 10 runs (375 atoms): 189 to 492 s each on 16 vCPUs (Intel Xeon)."]}